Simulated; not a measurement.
{"formula": "LiNbBr6", "space_group": "R-3", "property": "refractive index and optical absorption", "method": {"name": "r²SCAN+rVV10 by independent particles, moved to HSE06's gap, without excitons, local fields, phonons or spin–orbit coupling", "program": "dft", "known_error": "In our tests on 54 crystals with direct gaps over 1.2 eV, it missed the refractive index measured below the gap by 3% on average, while Abbe numbers were about a quarter too high, and absorption near the edge was often only half the measured."}, "notes": ["The onsets share the error of HSE06's gap. We have no test on such crystals, and in our tests on other compounds of early transition metals HSE06 was usually wider than the measured gap, mostly an edge of absorption, by 0.4 to 1.0 eV.", "The remaining notes are on the crystal's structure and ground state.", "The gap of a halide in r²SCAN+rVV10 is typically 25 to 35% too narrow, by our tests."], "caution": "Some of these results are doubtful; see the notes after them.", "values": {"refractive_index_at_long_wavelengths": 2.46, "electronic_permittivity": 6.08, "refractive_index_at_589_nm": 3.12, "refractive_index_at_589_nm_by_polarisation": {"across c": 3.05, "along c": 3.25}, "birefringence_at_long_wavelengths": 0.065, "birefringence_at_589_nm": 0.207, "abbe_number": null, "onset_of_direct_absorption_at_1_per_μm_eV": 2.19, "onset_above_band_gap_eV": 0.12, "onset_of_direct_absorption_at_10_per_μm_eV": 2.38, "direct_absorption_at_589_nm_per_μm": 0, "efficiency_of_an_ideal_solar_cell_0.5_μm_thick_by_direct_absorption_percent": 17.4}, "structure": {"cell": {"a": 6.512, "c": 17.845}, "sites": [["Li", "3a", 0, 0, 0], ["Nb", "3b", 0, 0, 0.5], ["Br", "18f", -0.0051, 0.3155, 0.581]], "relaxed_in": "r²SCAN+rVV10", "starting_structure": "a calculated one from the Alexandria database"}, "ground_state": {"method": "r²SCAN+rVV10", "program": "dft", "energy_above_hull_meV_per_atom": 35, "magnetic_order": "none"}, "notes_on_the_results": {"notes": ["Every transition is moved up by 0.59 eV, which makes the least direct gap 2.17 eV, as in HSE06. The band gap in HSE06 is 2.07 eV, and without phonons nothing is absorbed between the two.", "The transition across r²SCAN+rVV10's least direct gap, at Γ, is weak: its Kane energy 2|p|²/m is 0.70 eV, as a mean over polarisations (0.00 across c and 2.1 along c). The first transition at that point whose mean Kane energy is 1 eV or more lies 0.88 eV higher.", "Some polarisation reaches 1 per μm at 2.17 eV, and at 2.30 eV all of them do, a spread of 0.14 eV. By axis, it is first reached at 2.30 eV across c and 2.17 eV along c.", "Up to 9 eV, the mean ε₂, smoothed by 0.1 eV, has peaks of 12 at 2.7 eV, 3.8 at 5.5 eV and 4.3 at 7.2 eV.", "The mean index rises by 1.0392 from 656 to 486 nm, for an Abbe number of 2.0, which doesn't count, since the crystal absorbs at or near those wavelengths.", "Sunlight (AM1.5G) offers 13.1 mA/cm² above the band gap of 2.07 eV, of which a film 500 nm thick on a mirror, with no reflection at its front, absorbs 10.7 by direct transitions. With only the radiative loss of a perfect absorber with that gap, a film's efficiency would be 17.4%.", "Spin–orbit coupling, which is left out, narrows the least direct gap by 0.17 eV, and may move the onsets by as much. The absorption at 589 nm could then be much stronger."]}, "run_times": {"this_property": ["HSE06 single point with band energies (8 atoms, 4×4×4 k-mesh, bands at 1 k-point): 11 s on 16 vCPUs (Intel Xeon).", "r²SCAN+rVV10 single point with independent-particle optics (8 atoms, 98 k-points, 74 bands, k·p interpolation between the k-points): 41 s on 4 vCPUs (Intel Xeon).", "r²SCAN+rVV10 single point with independent-particle optics (8 atoms, 98 k-points, 1 k-point for the optics, 21 empty bands): 25 s on 4 vCPUs (Intel Xeon).", "Together these used 7.3 vCPU-minutes."]}}